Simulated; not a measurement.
{"formula": "Cs2PdI3Br", "space_group": "Amm2", "property": "band gap", "method": {"name": "HSE06, without phonons or spin–orbit coupling, but for the values that name the coupling", "program": "dft", "known_error": "In our tests on nine compounds of Pd, Pt or Ir without moments, none an oxide, fluoride or chloride, HSE06 missed the measured gap by 0.3 eV on average, either way."}, "notes": ["The change that spin–orbit coupling makes to the gap is from HSE06 made self-consistent with it.", "Coordinates of k are in the reciprocal axes of the conventional cell."], "structure": {"cell": {"a": 5.004, "b": 11.007, "c": 11.812}, "sites": [["Cs", "4d", 0, 0.2348, 0], ["Pd", "2b", 0.5, 0, 0.2501], ["I", "2b", 0.5, 0, 0.4712], ["I", "4e", 0.5, 0.2402, 0.2497], ["Br", "2b", 0.5, 0, 0.0387]], "relaxed_in": "r²SCAN+rVV10", "starting_structure": "a calculated one from the Open Quantum Materials Database"}, "values": {"band_gap_eV": 1.96, "gap_type": "indirect", "valence_top_at": "zone-boundary point k = (0.5, 0, 0)", "conduction_bottom_at": "zone-boundary point k = (0, 0, 1)", "least_direct_gap_eV": 2.25, "least_direct_gap_at": "zone-boundary point k = (0, 0, 1)", "band_gap_with_spin_orbit_eV": 1.85, "least_direct_gap_with_spin_orbit_eV": 2.07}, "ground_state": {"method": "r²SCAN+rVV10", "program": "dft", "energy_above_hull_meV_per_atom": 43, "band_gap_eV": 1.25, "band_gap_with_spin_orbit_eV": 1.14, "magnetic_order": "none"}, "run_times": {"this_property": ["HSE06 single point with band energies, 2 runs (7 atoms): 10 s (12 k-points, bands at 1 k-point) and 21 s (54 k-points, bands at 4 k-points) on 16 vCPUs (AMD EPYC).", "HSE06+SOC single point with band energies (7 atoms, 12 k-points, bands at 1 k-point): 51 s on 16 vCPUs (AMD EPYC).", "Together these used 22 vCPU-minutes."]}}